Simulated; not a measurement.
{"formula": "TiNb2Ir", "space_group": "Ama2", "property": "relaxed structure and formation energy", "method": {"name": "r²SCAN", "program": "dft", "known_error": "On alloys and other crystals with few anions or none in our tests, it missed measured formation enthalpies by 0.05 eV per atom and volumes by 1.5% on average. Its competing phases and elements may have used one too. Put on one zero, their energies agreed within 0.13 meV per atom in nine of ten, but about one magnetic run in fifty ended in another state."}, "notes": ["A learned potential took the relaxation's first steps, and DFT finished it. No distortion of lower symmetry was looked for, except any that an order of spins or orbitals brings, so the crystal may be unstable against one.", "The values with spin–orbit coupling rest on a further run, with no atom moved. All the others leave it out.", "The hull is built from a list of measured and predicted phases of these elements, in the same method. Most of those were relaxed by a learned potential and then loosely by DFT, which in a few left the potential's cell as it was.", "In our tests the cohesive energies of 22 transition metals missed by 0.4 eV per atom on average, and a compound carries its elements' errors in proportion.", "The states at the Fermi level are averaged over about 0.1 eV.", "A label such as Nb1 counts that element's sites, in the structure's order.", "The formation energy is relative to ω-Ti (lower in r²SCAN than its usual form), bcc Nb and fcc Ir.", "Our list of phases has no other structure of this formula, so none was compared."], "structure": {"cell": {"a": 5.109, "b": 7.193, "c": 7.193}, "sites": [["Ti", "4b", 0.25, 0.1233, 0], ["Nb", "4a", 0, 0, 0.3693], ["Nb", "4b", 0.25, 0.3738, 0.2507], ["Ir", "4b", 0.25, 0.2487, 0.6237]], "relaxed_in": "r²SCAN", "before_relaxation": {"source": "a calculated one from the Open Quantum Materials Database", "space_group": "Ama2", "cell": {"a": 5.145, "b": 7.218, "c": 7.205}, "sites": [["Ti", "4b", 0.25, 0.1233, 0], ["Nb", "4a", 0, 0, 0.3696], ["Nb", "4b", 0.25, 0.3736, 0.2507], ["Ir", "4b", 0.25, 0.2498, 0.6238]]}}, "values": {"formation_energy_eV_per_atom": -0.559, "energy_above_hull_meV_per_atom": 0, "cohesive_energy_eV_per_atom": 6.73, "band_gap_eV": 0.0, "states_at_fermi_level_per_eV_per_atom": 0.71, "unenhanced_sommerfeld_coefficient_mJ_per_K2_per_mol_of_atoms": 1.68, "density_g_per_cm3": 10.7, "volume_Å3_per_atom": 16.52, "magnetic_order": "none", "formation_energy_with_spin_orbit_eV_per_atom": -0.569, "band_gap_with_spin_orbit_eV": 0.0, "states_at_fermi_level_with_spin_orbit_per_eV_per_atom": 0.71, "dimensions_of_bonding": 3, "is_polar": true, "nearest_neighbours_Å": {"Ti–Nb": 2.54, "Nb–Nb": 2.55, "Nb–Ir": 2.83}, "neighbours": {"Ti": "8 Nb (2 at 2.54 to 2.55 and 6 at 3.08 to 3.14 Å), 4 Ir (1 at 2.84, 1 at 2.85 and 2 at 2.86 Å) and 2 Ti at 3.11 Å", "Nb1": "6 Nb (2 at 2.55, 2 at 3.10 and 2 at 3.16 Å), 4 Ir (2 at 2.83 and 2 at 2.86 Å) and 4 Ti (2 at 3.08 and 2 at 3.14 Å)", "Nb2": "4 Ti (1 at 2.54, 1 at 2.55 and 2 at 3.12 Å), 4 Ir (1 at 2.83 and 3 at 2.85 Å) and 6 Nb (2 at 3.10, 2 at 3.13 and 2 at 3.16 Å)", "Ir": "8 Nb (3 at 2.83, 3 at 2.85 and 2 at 2.86 Å) and 4 Ti (1 at 2.84, 1 at 2.85 and 2 at 2.86 Å) [icosahedron]"}, "lowest_mixture_of_other_formulas": [{"formula": "Ti3Nb3Ir2", "space_group": "R32", "share_of_atoms": 0.5, "formation_energy_eV_per_atom": -0.582, "structure_is_from": "OQMD"}, {"formula": "TiNb5Ir2", "space_group": "P-4m2", "share_of_atoms": 0.5, "formation_energy_eV_per_atom": -0.529, "structure_is_from": "OQMD"}], "energy_above_that_mixture_meV_per_atom": -3}, "notes_on_the_results": {"notes": ["The relaxed crystal is itself among the listed phases, one from OQMD.", "No lower state came from starting with parallel or opposed spins."]}, "run_times": {"relaxation_and_ground_state": ["The learned potential PET-MAD, first guess at the structure, which DFT may not use (8 atoms): 9 s on 4 vCPUs (Intel Xeon).", "r²SCAN single point, 8 runs (8 atoms): from 14 s (250 k-points, light settings) to 52 s (250 k-points, spin-polarised, light settings) on 4 vCPUs (AMD EPYC), summing to 4.0 min.", "r²SCAN single point, 4 runs (16 atoms, 128 k-points, spin-polarised, light settings): 21 to 28 s each on 16 vCPUs (AMD EPYC), summing to 95 s.", "r²SCAN relaxation (8 atoms, 288 k-points, 5 steps): 11 s on 16 vCPUs (Intel Xeon).", "r²SCAN single point with band energies (8 atoms, 320 k-points, bands at 272 k-points): 16 s on 16 vCPUs (AMD EPYC).", "r²SCAN single point with density of states (8 atoms, 128 k-points, 1,024-point k-mesh for the density of states): 30 s on 4 vCPUs (AMD EPYC).", "r²SCAN+SOC single point with density of states (8 atoms, 128 k-points, 1,024-point k-mesh for the density of states): 31 s on 16 vCPUs (AMD EPYC).", "Together these used 59 vCPU-minutes."]}}